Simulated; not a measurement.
{"material": "amorphous Ga₁₈As₆Te₇₆", "nominal_atomic_percent": {"As": 6.0, "Ga": 18.0, "Te": 76.0}, "how_its_cells_were_made": "A learned potential (a NEP) cooled 6 melts of about 100 atoms (starting temperature 1200 K) at 0.7 K/ps, under 0.3 GPa, and another, PET-MAD, annealed them. VASP, in r²SCAN+rVV10 without spin, then relaxed each glass's atoms and volume at 0 K. The melts were cooled under a load, which was chosen to bring six trial glasses near their measured densities. So fast a quench leaves more disorder than a real glass has, and the composition may really crystallise or unmix.", "cell": "Number 6 of 6. One cell's values scatter about the glass's.", "atoms_in_the_cell": {"As": 6, "Ga": 18, "Te": 76}, "structure": {"method": "A learned potential's quench, last relaxed in r²SCAN+rVV10 by our DFT code.", "cubic_cell_side_angstrom": 15.068, "positions_angstrom": {"As": [[3.14, 13.87, 14.43], [12.83, 6.5, 2.3], [4.91, 1.62, 6.39], [0.73, 14.11, 14.97], [10.05, 8.04, 14.08], [10.82, 13.43, 11.19]], "Ga": [[14.1, 12.0, 10.66], [9.89, 4.17, 6.88], [8.93, 0.55, 8.95], [12.81, 11.29, 14.26], [3.98, 7.23, 0.22], [9.12, 5.58, 2.57], [10.69, 2.28, 11.93], [3.32, 6.75, 11.75], [5.0, 13.22, 11.12], [2.01, 3.43, 10.62], [12.23, 5.01, 14.26], [4.2, 3.32, 14.07], [4.83, 1.57, 2.27], [3.11, 12.93, 3.0], [4.7, 6.53, 3.72], [1.32, 2.5, 6.93], [10.86, 7.57, 5.38], [10.32, 2.13, 0.72]], "Te": [[12.61, 7.59, 14.2], [6.06, 1.79, 15.06], [2.67, 0.35, 6.19], [5.09, 0.43, 9.8], [9.71, 8.03, 3.05], [2.96, 10.08, 9.51], [3.34, 11.66, 0.75], [6.64, 10.46, 13.21], [14.13, 9.41, 7.28], [0.96, 13.29, 9.43], [4.22, 7.57, 9.37], [9.72, 13.64, 5.71], [13.26, 7.17, 8.79], [6.37, 6.51, 5.71], [10.41, 10.57, 13.18], [8.14, 10.06, 9.64], [10.89, 9.23, 10.27], [2.28, 5.31, 4.29], [13.05, 13.49, 12.67], [12.82, 5.8, 4.91], [6.51, 6.61, 14.69], [14.57, 13.82, 7.14], [9.75, 4.62, 0.07], [0.16, 10.36, 13.96], [8.9, 1.4, 2.85], [6.83, 13.2, 12.99], [13.99, 4.33, 1.09], [12.17, 3.57, 8.07], [5.27, 11.58, 9.01], [6.05, 14.39, 5.77], [9.53, 6.67, 7.48], [6.42, 10.69, 4.43], [14.69, 2.48, 4.87], [12.76, 1.86, 1.77], [0.97, 5.66, 11.5], [0.03, 11.81, 5.25], [7.46, 1.02, 11.19], [12.77, 3.79, 12.08], [3.95, 8.63, 2.41], [5.47, 14.16, 3.03], [7.04, 7.61, 10.66], [9.47, 11.95, 0.51], [9.16, 11.21, 4.49], [11.43, 0.64, 9.87], [0.19, 7.49, 1.94], [8.36, 13.15, 8.27], [10.56, 3.94, 4.17], [8.29, 2.12, 7.01], [2.25, 2.07, 2.18], [11.69, 10.01, 6.04], [6.47, 5.12, 2.02], [12.26, 11.04, 1.75], [3.25, 8.74, 13.34], [10.91, 14.58, 2.98], [2.78, 11.55, 5.18], [0.26, 1.43, 13.95], [5.74, 3.02, 4.25], [4.42, 3.92, 9.67], [14.75, 9.57, 11.36], [3.09, 4.51, 6.88], [0.85, 7.5, 5.56], [9.94, 0.56, 13.75], [0.22, 2.18, 9.24], [11.82, 11.93, 9.23], [2.8, 4.87, 0.52], [5.73, 9.05, 6.5], [7.22, 10.31, 0.83], [2.68, 1.68, 12.57], [8.59, 3.62, 11.08], [1.08, 14.64, 2.54], [14.91, 10.21, 2.39], [2.7, 12.55, 12.19], [12.54, 1.56, 6.23], [9.71, 6.87, 11.7], [0.93, 6.56, 8.34], [5.33, 5.02, 12.26]]}}, "density": {"method": "The volume that VASP's r²SCAN+rVV10 gave after the learned potential's quench.", "known_error": "It was about 4% under the measured density in 32 chalcogenide glasses and films.", "g_per_cm3": 5.53}, "thermal_conductivity": {"method": "Calculated by the harmonic theory of Allen and Feldman, in r²SCAN+rVV10 without spin, by our plane-wave PAW DFT code. That relaxed the cell's atoms again at its volume, to 0.003 eV/Å, and found its force constants by perturbation theory, at 420 eV and Γ. They were interpolated to 4×4×4 wavevectors. The long-ranged forces of the Born charges are left out in this cell, where the filled and empty levels at that k-point, which may be a defect's, lie within 0.5 eV, and the levels there are smeared by 0.05 eV. A mode's diffusivity sums its couplings to the others by the heat flux, and we gave that sum's delta function a Gaussian's standard deviation of 0.27 meV, which is four spacings of the lower half of the modes. The modes have Bose–Einstein statistics, and the structure is frozen at every temperature. Anharmonicity, the long free paths of sound waves, any electrons' heat and a film's interfaces are left out.", "known_error": "It usually reads low, and it failed its check on changes. For about 35 chalcogenide glasses and films at room temperature, it gave a median of about 0.75 of the measured value, and 0.6 to 1.15 for eight in ten. Most bulk selenides read about 0.7, as did Ge₂Sb₂Te₅, the best-measured film, while one laboratory's films and two Te-rich glasses mostly read high. It followed the changes among bulk Ge–Ga–Se glasses, but among like tellurides it did worse than assuming none. Other temperatures are unchecked, and many such glasses soften or crystallise below 600 K.", "cautions": ["Some of these results are doubtful; see the notes after them."], "at_300_k_w_per_m_k": 0.139, "along_x_y_and_z_at_300_k_w_per_m_k": [0.126, 0.138, 0.154], "by_temperature_w_per_m_k": {"100 K": 0.133, "150 K": 0.137, "200 K": 0.138, "250 K": 0.139, "300 K": 0.139, "400 K": 0.14, "500 K": 0.14, "600 K": 0.14}, "notes_on_the_results": {"cautions": ["In this cell, some interpolated modes away from Γ are imaginary, and are left out."]}}, "run_times": ["r²SCAN+rVV10 relaxation, perturbation theory and Allen–Feldman sums in our DFT code (100 atoms): 4,674 s on 16 vCPUs (AMD EPYC)."]}